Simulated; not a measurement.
{"formula": "Na3Ag3As2", "space_group": "R-3m", "property": "band gap", "method": {"name": "HSE06, without phonons or spin–orbit coupling, but for the values that name the coupling", "program": "dft", "known_error": "In our tests on 80 compounds of Cu or Ag, HSE06 missed the measured gap by 0.35 eV on average, and was usually too narrow."}, "notes": ["HSE06's band edges were sought on its k-mesh, at points where the ground state's bands lie at or near their edges, and where its own levels pointed to a narrower gap. So a place that symmetry doesn't fix is usually taken from those bands, and is only rough.", "Coordinates of k are in the reciprocal axes of the conventional cell."], "structure": {"cell": {"a": 5.608, "c": 20.436}, "sites": [["Na", "3a", 0, 0, 0], ["Na", "6c", 0, 0, 0.4077], ["Ag", "9d", 0.5, 0, 0.5], ["As", "6c", 0, 0, 0.264]], "relaxed_in": "r²SCAN", "starting_structure": "a calculated one, made by putting other elements into a structure from the Materials Project or the Crystallography Open Database and relaxing it with the learned potential PET-OMat"}, "values": {"band_gap_eV": 0.73, "gap_type": "indirect", "valence_top_at": "zone-boundary point k = (0, 0, 1.5)", "conduction_bottom_at": "Γ", "least_direct_gap_eV": 0.99, "least_direct_gap_at": "near k = (0, 0, 1)", "band_gap_with_spin_orbit_eV": 0.65}, "ground_state": {"method": "r²SCAN", "program": "dft", "energy_above_hull_meV_per_atom": 16, "band_gap_eV": 0.56, "magnetic_order": "none"}, "notes_on_the_results": {"notes": ["The gap with spin–orbit coupling is HSE06's, less the 0.08 eV that the coupling takes from the gap in r²SCAN on this structure."]}, "run_times": {"this_property": ["HSE06 single point with band energies (8 atoms, 108 k-points, bands at 3 k-points): 20 s on 16 vCPUs (AMD EPYC).", "r²SCAN+SOC single point with band energies (8 atoms, 108 k-points, with a search for the band edges over many further k-points): 4 s on 16 vCPUs (AMD EPYC).", "Together these used 6.4 vCPU-minutes.", "Of these, the runs added for a study of the band edges with spin–orbit coupling (methods run: r²SCAN+SOC) used 64 vCPU-seconds.", "A calculation may also rest on runs that weren't added for it."]}}